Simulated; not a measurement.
{"formula": "CeY2Pb7", "space_group": "Cmmm", "property": "Bader charges", "method": {"name": "r²SCAN, with Bader's analysis of the density", "program": "our DFT code", "known_error": "In our tests on over 100 crystals, our DFT code's and VASP's mean charges of an element differed by 0.01 e in the median, and by about 0.3 e at most, in perchlorates, where our DFT code's match a calculation with all the electrons."}, "notes": ["Sites are numbered by element in the order of the structure's list, and are given only where an element's atoms differ by 0.05 e or more.", "A Bader charge is not an oxidation state: in a salt it's usually smaller, and in an alloy it also counts how the atoms share the space.", "Our own script averages the atoms' charges, and gives any maximum of the density on a bond between two like atoms of a non-metal or metalloid to those atoms.", "Electrons between the atoms, as in an electride, count as an atom's unless the density has a maximum there.", "The values leave out spin–orbit coupling.", "The remaining notes are on the crystal's structure and ground state.", "r²SCAN leaves the 4f electron of trivalent Ce at the Fermi level, which can make an insulator a metal. A partly filled 4f shell has several states in r²SCAN, and a calculation can end in one that is up to 0.1 eV per atom above the lowest.", "r²SCAN can give a metal moments that are too large, or that the real one lacks, and can choose the wrong order."], "caution": "The crystal's structure or ground state is in some doubt; see the notes after the results.", "values": {"mean_charges_e": {"Ce": 1.33, "Y": 1.53, "Pb": -0.63}, "charges_of_unlike_sites_e": {"Pb1": -0.45, "Pb2": -0.51, "Pb3": -0.52, "Pb4": -0.93}, "mean_basin_volumes_Å3": {"Ce": 22.9, "Y": 18.9, "Pb": 32.5}}, "structure": {"cell": {"a": 4.714, "b": 25.991, "c": 4.706}, "sites": [["Ce", "2a", 0, 0, 0], ["Y", "4i", 0, 0.1883, 0], ["Pb", "2c", 0.5, 0, 0.5], ["Pb", "4i", 0, 0.402, 0], ["Pb", "4j", 0, 0.0992, 0.5], ["Pb", "4j", 0, 0.2923, 0.5]], "relaxed_in": "r²SCAN", "starting_structure": "a calculated one from the Open Quantum Materials Database"}, "ground_state": {"method": "r²SCAN", "program": "our DFT code", "energy_above_hull_meV_per_atom": 0, "magnetic_order": "ferromagnetic", "kind_of_order_is_decided_in_this_method": false}, "notes_on_the_results": {"notes": ["The remaining notes are on the crystal's structure and ground state.", "The magnetic order is undecided, since the lowest states are too close to rank with confidence."]}, "run_times": {"this_property": ["Our DFT code, r²SCAN single point with Bader charges (10 atoms, 480 k-points, spin-polarised): 3.0 min on 16 vCPUs (Intel Xeon)."]}}